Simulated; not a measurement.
{"formula": "LuRh4B4", "space_group": "P4_2/nmc", "property": "relaxed structure and formation energy", "method": {"name": "r²SCAN", "program": "dft", "known_error": "On alloys and other crystals with few anions or none in our tests, it missed measured formation enthalpies by 0.05 eV per atom and volumes by 1.5% on average. Its competing phases and elements may have used one too. Put on one zero, their energies agreed within 0.13 meV per atom in nine of ten, but about one magnetic run in fifty ended in another state."}, "notes": ["A learned potential took the relaxation's first steps, and DFT finished it. No distortion of lower symmetry was looked for, except any that an order of spins or orbitals brings, so the crystal may be unstable against one.", "The hull is built from a list of measured and predicted phases of these elements, in the same method. Most of those were relaxed by a learned potential and then loosely by DFT, which in a few left the potential's cell as it was.", "In our tests the cohesive energies of 22 transition metals missed by 0.4 eV per atom on average, and a compound carries its elements' errors in proportion.", "The states at the Fermi level are averaged over about 0.1 eV.", "The formation energy is relative to hcp Lu (ferromagnetic in r²SCAN, unlike the real metal; the moments lower that metal by about 25 meV per Lu atom), fcc Rh and α-rhombohedral B."], "structure": {"origin_choice": 2, "cell": {"a": 5.289, "c": 7.372}, "sites": [["Lu", "2a", 0.75, 0.25, 0.75], ["Rh", "8g", 0.25, 0.5014, 0.6031], ["B", "8g", 0.25, 0.0799, 0.898]], "relaxed_in": "r²SCAN", "before_relaxation": {"source": "a calculated one from the Materials Project", "space_group": "P4_2/nmc", "origin_choice": 2, "cell": {"a": 5.326, "c": 7.42}, "sites": [["Lu", "2a", 0.75, 0.25, 0.75], ["Rh", "8g", 0.25, 0.5009, 0.6041], ["B", "8g", 0.25, 0.0813, 0.8995]]}}, "values": {"formation_energy_eV_per_atom": -0.617, "energy_above_hull_meV_per_atom": 21, "cohesive_energy_eV_per_atom": 6.27, "band_gap_eV": 0.0, "states_at_fermi_level_per_eV_per_atom": 0.44, "unenhanced_sommerfeld_coefficient_mJ_per_K2_per_mol_of_atoms": 1.04, "density_g_per_cm3": 10.15, "volume_Å3_per_atom": 11.45, "magnetic_order": "none", "dimensions_of_bonding": 3, "is_polar": false, "nearest_neighbours_Å": {"B–B": 1.8, "Rh–B": 2.18, "Lu–Rh": 2.92}, "neighbours": {"Lu": "12 Rh (4 at 2.92 and 8 at 3.15 Å) and 12 B (8 at 3.00 and 4 at 3.13 Å)", "Rh": "5 B (2 at 2.18, 2 at 2.21 and 1 at 2.22 Å), 6 Rh at 2.63 to 3.05 Å and 3 Lu (1 at 2.92 and 2 at 3.15 Å)", "B": "1 B at 1.80 Å, 5 Rh (2 at 2.18, 2 at 2.21 and 1 at 2.22 Å) and 3 Lu (2 at 3.00 and 1 at 3.13 Å)"}, "lowest_mixture_of_other_formulas": [{"formula": "RhB", "space_group": "P6_3/mmc", "share_of_atoms": 0.4, "formation_energy_eV_per_atom": -0.435, "structure_is_from": "the Materials Project"}, {"formula": "LuRh3B", "space_group": "Pm-3m", "share_of_atoms": 0.333, "formation_energy_eV_per_atom": -0.855, "structure_is_from": "the Materials Project"}, {"formula": "LuRhB4", "space_group": "Pbam", "share_of_atoms": 0.267, "formation_energy_eV_per_atom": -0.671, "structure_is_from": "the Materials Project"}], "energy_above_that_mixture_meV_per_atom": 21}, "measured": ["The measured superconducting critical temperature is 11.76 K (quoted by Buzea and Yamashita, arXiv:cond-mat/0108265, 2001).", "Measured: Sommerfeld coefficient 2.89 mJ/(K²·mol of atoms) (CeCo4B4 type, heat capacity).", "Measured: band gap 0 eV (CeCo4B4 type, a metal, no gap).", "Measured on LuB4Rh4 (Ccce): volume 11.36 Å³/atom (diffraction)."], "notes_on_the_results": {"notes": ["Another structure of this formula, one from the Materials Project in space group Ccce, lies 1 meV per atom below the crystal, which counts as a tie, and has nearly the same volume.", "The relaxed crystal is itself among the listed phases, one from the Materials Project, and the Materials Project or the COD lists a sample in its space group.", "No lower state came from starting with parallel or opposed spins."]}, "run_times": {"relaxation_and_ground_state": ["r²SCAN single point, 7 runs (18 atoms): from 13 s (150 k-points, light settings) to 29 s (150 k-points, spin-polarised, light settings) on 4 vCPUs (AMD EPYC), summing to 2.4 min.", "r²SCAN single point, 4 runs (18 atoms): from 10 s (490 k-points) to 18 s (150 k-points, spin-polarised, light settings) on 16 vCPUs (AMD EPYC), summing to 59 s.", "r²SCAN relaxation (18 atoms, 245 k-points, 5 steps): 11 s on 16 vCPUs (AMD EPYC).", "r²SCAN single point with band energies (18 atoms, 216 k-points, bands at 123 k-points): 13 s on 16 vCPUs (AMD EPYC).", "Together these used 32 vCPU-minutes."]}}